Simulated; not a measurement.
{"formula": "MgSiO3", "space_group": "Pna2_1", "property": "band gap", "method": {"name": "HSE06, without phonons or spin–orbit coupling, but for the values that name the coupling", "program": "dft"}, "values": {"band_gap_eV": 6.76, "gap_type": "direct", "valence_top_at": "Γ", "conduction_bottom_at": "Γ", "least_direct_gap_eV": 6.76, "band_gap_with_spin_orbit_eV": 6.76}, "measured": ["Measured on MgSiO3 (enstatite, Pbca): band gap 8.8 eV (300 K, normal-incidence specular reflectance)."], "structure": {"cell": {"a": 5.199, "b": 8.83, "c": 9.158}, "sites": [["Mg", "4a", 0.2191, 0.1528, 0], ["Mg", "4a", 0.2192, 0.5085, 0.0049], ["Si", "4a", 0.0678, 0.3383, 0.2988], ["Si", "4a", 0.1288, 0.8391, 0.2037], ["O", "4a", 0.0391, 0.9904, 0.1228], ["O", "4a", 0.0596, 0.3367, 0.1226], ["O", "4a", 0.1012, 0.496, 0.3794], ["O", "4a", 0.0757, 0.2948, 0.6489], ["O", "4a", 0.1177, 0.841, 0.3807], ["O", "4a", 0.2227, 0.7121, 0.859]], "relaxed_in": "r²SCAN", "starting_structure": "a calculated one from the Alexandria database"}, "ground_state": {"method": "r²SCAN", "program": "dft", "energy_above_hull_meV_per_atom": 7, "band_gap_eV": 5.68, "magnetic_order": "none"}, "notes_on_the_results": {"notes": ["Spin–orbit coupling doesn't change the gap in r²SCAN on this structure, and so is taken not to change HSE06's.", "The remaining notes are on the crystal's structure and ground state.", "The crystal lies 7 meV per atom above another structure of this formula, a measured one (COD 1548551) in space group P2_1/c."], "on_the_method": {"known_error": "In our tests on 19 crystals other than halides to which it gave over 6 eV, HSE06 missed the measured gap, mostly an edge of absorption, by 0.65 eV on average, and was usually too narrow."}}, "run_times": {"this_property": ["HSE06 single point with band energies (40 atoms, 18 k-points, bands at 6 k-points): 38 s on 16 vCPUs (AMD EPYC).", "r²SCAN+SOC single point with band energies (40 atoms, 24 k-points, with a search for the band edges over many further k-points): 2.4 min on 16 vCPUs (AMD EPYC).", "Together these used 48 vCPU-minutes.", "Of these, the runs added for a study of the band edges with spin–orbit coupling (methods run: r²SCAN+SOC) used 38 vCPU-minutes.", "A calculation may also rest on runs that weren't added for it."]}}